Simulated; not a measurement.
{"formula": "MgRuB4", "space_group": "Pbam", "property": "Bader charges", "method": {"name": "r²SCAN, with Bader's analysis of the density", "program": "our DFT code", "known_error": "In our tests on over 100 crystals, our DFT code's and VASP's mean charges of an element differed by 0.01 e in the median, and by about 0.3 e at most, in perchlorates, where our DFT code's match a calculation with all the electrons."}, "notes": ["Sites are numbered by element in the order of the structure's list, and are given only where an element's atoms differ by 0.05 e or more.", "A Bader charge is not an oxidation state: in a salt it's usually smaller, and in an alloy it also counts how the atoms share the space.", "Our own script averages the atoms' charges, and gives any maximum of the density on a bond between two like atoms of a non-metal or metalloid to those atoms.", "Electrons between the atoms, as in an electride, count as an atom's unless the density has a maximum there."], "structure": {"cell": {"a": 5.847, "b": 11.209, "c": 3.424}, "sites": [["Mg", "4g", 0.1272, 0.1503, 0], ["Ru", "4g", 0.1403, 0.4109, 0], ["B", "4h", 0.0187, 0.6958, 0.5], ["B", "4h", 0.1148, 0.5501, 0.5], ["B", "4h", 0.1326, 0.9712, 0.5], ["B", "4h", 0.2052, 0.8141, 0.5]], "relaxed_in": "r²SCAN", "starting_structure": "a calculated one from the Open Quantum Materials Database"}, "values": {"mean_charges_e": {"Mg": 1.72, "Ru": 0.06, "B": -0.44}, "charges_of_unlike_sites_e": {"B1": -0.44, "B2": -0.51, "B3": -0.39, "B4": -0.44}, "mean_basin_volumes_Å3": {"Mg": 5.2, "Ru": 14.3, "B": 9.2}}, "ground_state": {"method": "r²SCAN", "program": "our DFT code", "energy_above_hull_meV_per_atom": 38, "magnetic_order": "none"}, "run_times": {"this_property": ["Our DFT code, r²SCAN single point with Bader charges (24 atoms, 396 k-points): 20 s on 16 vCPUs (AMD EPYC)."]}}